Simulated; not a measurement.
{"fragment": "Ru(CH2CHCHCH2)(CO)2", "formula": "RuC6H6O2", "face": "Ru(0001)", "about": "Part of a network of reactions for the thermal atomic layer deposition of Ru on itself. The slab was cut from the crystal at rev-vdW-DF2's lattice (a = 2.711, c = 4.276 Å), and is 6.4 Å thick, with its lowest 50% of atoms held. In rev-vdW-DF2's tests of this slab with Cl, CO and an adatom, a finer k-mesh than the energies' moved an energy of adsorption by up to 0.01 eV (0.5%), a wider cell (where the site was the same) by 0.01 eV (0.6%), and more held layers by 0.07 eV (3.3%), where the percentages are of those energies' mean size.", "method": "Plane-wave PAW DFT. rev-vdW-DF2 made the structures and vibrations, from starts that learned potentials proposed, and r²SCAN+rVV10, optB88-vdW and RPBE are single points on those structures. optB88-vdW is close kin to rev-vdW-DF2, so their agreement shows little, and RPBE has no dispersion, so it binds large fragments too weakly. A star marks what is adsorbed. Each fragment is alone in its cell on a clean face, where a film that grows is crowded and rough. Energies are electronic, with no zero-point energy unless they say so. The slab is Ru64, with its lowest 32 atoms held, in a cell of 1.02 nm² by 25 Å, with a dipole correction. Its k-mesh is 2×2 shifted for structures and 3×3 shifted for energies, which are extrapolated from a Gaussian smearing of 0.2 eV. Each energy had a search for lower electronic states. rev-vdW-DF2's also tested for a magnet, and the other methods have spin only where it found one. Free molecules and solids were relaxed in rev-vdW-DF2 too, in cells and meshes of their own, and each method has one cutoff for them and the slab. Atoms count as bonded within 1.22 times the sum of their covalent radii plus 0.1 Å, and hollows of different stacking aren't told apart. Wavenumbers are with the slab held still, so by the reduced mass the stretch of a bond to one of its atoms is too low, by up to about half where that atom is much the lighter.", "search": "The learned potential PET-MAD relaxed 112 starts, which were made by docking it at random sites. It then tried 96 changes to the lowest. Another learned potential relaxed 144 more starts. DFT relaxed 5 of the proposed structures.", "known_errors": ["Against 9 binding energies of H, O and small molecules on Ru, Rh and Ir, derived from measurements, the mean absolute error was 0.33 eV (29% of the mean size) in rev-vdW-DF2, 0.49 (43%) in r²SCAN+rVV10, 0.33 (29%) in optB88-vdW and 0.29 (25%) in RPBE. In rev-vdW-DF2, all of them were too strong. RPBE's error is mostly that of NH₃ and two alkanes, which it binds too weakly or not at all. In rev-vdW-DF2, 7 differences between them of over 0.2 eV (0.61 on average) were 25% off, and 100% had the right sign. So rev-vdW-DF2 missed our pass mark (0.2 eV and 25%, with differences under 50% off and 85% right in sign). Trends between faces are barely tested. No measured case had a halogen, a precursor or a large ligand, or was on Mo or a compound.", "In all 26 whole reactions that were checked against tabulated enthalpies (of metal halides, carbonyls and RuO₄), all four methods put the way from the gaseous precursor to the film too far uphill, by a mean 1.6 to 1.9 eV a molecule (47% to 57% of the mean size). Their spread doesn't show this error, and how it's shared among the steps is unknown.", "A random 75 early fragments were searched again, about three times as hard and from another seed. In rev-vdW-DF2 that found a state over 0.1 eV lower (3% of a mean formation energy) in 6 of them, by at most 0.8 eV. The larger ones among them had had about 50 to 65 starts on PET-MAD, where later ones have 112."], "first_starts_that_became_something_else_on_PET-MAD": {"Ru(CH2CHCHC(CH2)O)(CO)*": 1, "Ru(CH2CHCCH2)(CO)2* + H*": 1}, "formation_energy_eV": {"reaction": "Ru(solid) + 6 CH4(g) + 2 H2O(g) → Ru(CH2CHCHCH2)(CO)2* + 11 H2(g)", "rev-vdW-DF2": 5.44, "r²SCAN+rVV10": 5.99, "optB88-vdW": 5.3, "RPBE": 7.74, "range": "2.44 eV, 40% of their mean size (0.69 eV without RPBE)", "signs": "agree"}, "in_rev-vdW-DF2": {"bonded": "Ru to 3 Ru; C to 2 Ru; H to 1 Ru; C to 1 Ru (×2)", "bonds_to_the_slab_Å": {"Ru1–Ru(s)": [2.43, 2.74, 2.75], "C2–Ru(s)": [2.22, 2.45], "H3–Ru(s)": [1.95], "C12–Ru(s)": [2.06], "C14–Ru(s)": [1.96]}, "own_bonds_Å": {"C2–H3": 1.16, "Ru1–C5": 2.26, "C2–C5": 1.49, "Ru1–C7": 2.17, "C5–C7": 1.43, "Ru1–C9": 2.18, "C7–C9": 1.41, "Ru1–C12": 2.05, "C12–O13": 1.18, "Ru1–C14": 2.08, "C14–O15": 1.19}, "bader_charge_e": -0.61, "bader_charges_e": {"Ru1": 0.48, "C2": -0.23, "C5": -0.1, "C7": -0.08, "C9": -0.13, "C12": 0.72, "O13": -1.1, "C14": 0.71, "O15": -1.1}, "work_function_eV": {"clean": 5.3, "with_it": 4.87}, "d_band_centre_of_the_bonded_atoms_when_clean_eV": -1.46, "largest_move_of_a_slab_atom_Å": 0.13, "wavenumbers_cm-1": "48 63 70 83 116 154 163 175 200 208 300 308 335 365 393 395 415 425 436 452 479 520 600 706 826 887 907 931 1009 1041 1179 1192 1206 1265 1362 1413 1472 1755 1778 2341 2907 2998 3010 3041 3112", "poses_and_their_eV_above_it_on_the_structures_mesh": [["Ru to 3 Ru; C to 2 Ru; H to 1 Ru; C to 1 Ru (×2)", 0.0], ["Ru to 3 Ru; C to 3 Ru (×2); C to 1 Ru; O to 1 Ru", 0.06], ["Ru to 3 Ru; C to 3 Ru; H to 1 Ru; C to 1 Ru (×2)", 0.09], ["Ru to 3 Ru; C to 1 Ru (×2)", 0.23], ["Ru to 3 Ru; C to 3 Ru; H to 1 Ru; C to 1 Ru (×2)", 0.25]], "structure_Å": "Ru1 0.00 0.00 2.10; C2 -2.25 2.31 1.97; H3 -1.73 3.35 1.93; H4 -3.26 2.56 2.36; C5 -1.47 1.50 2.94; H6 -2.05 0.87 3.63; C7 -0.12 1.84 3.25; H8 0.30 2.72 2.75; C9 0.75 0.95 3.91; H10 1.81 1.22 4.02; H11 0.38 0.23 4.65; C12 1.59 -1.29 2.18; O13 2.21 -1.82 3.03; C14 -1.55 -1.39 2.02; O15 -2.03 -1.82 3.01; Ru(s) -1.35 -1.27 0.07; Ru(s) 0.10 1.14 -0.04; Ru(s) 1.44 -1.24 0.12; Ru(s) -2.65 1.20 0.09; Ru(s) -1.30 3.46 0.03"}, "run_times": ["a search for a fragment's poses with the learned potential PET-MAD (79 atoms): 711 s on 16 vCPUs (AMD EPYC).", "relaxations with a learned potential, and not DFT (79 atoms): 41 s on one shared H100.", "rev-vdW-DF2 relaxation of a slab, 6 runs (64 to 79 atoms): 29 to 425 s each on 16 vCPUs (AMD EPYC).", "rev-vdW-DF2 single point on a slab, with a search for lower electronic states, 4 runs (64 to 79 atoms): 18 to 420 s each on 16 vCPUs (AMD EPYC).", "r²SCAN+rVV10 single point on a slab, with a search for lower electronic states, 2 runs (64 to 79 atoms): 115 to 241 s each on 16 vCPUs (AMD EPYC).", "optB88-vdW single point on a slab, with a search for lower electronic states, 2 runs (64 to 79 atoms): 35 to 58 s each on 16 vCPUs (AMD EPYC).", "RPBE single point on a slab, with a search for lower electronic states, 2 runs (64 to 79 atoms): 31 to 75 s each on 16 vCPUs (AMD EPYC).", "rev-vdW-DF2 force constants of an adsorbate by finite differences in the DFT code, 3 runs (79 atoms): 581 to 745 s each on 16 vCPUs (AMD EPYC)."]}